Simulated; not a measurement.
{"material": "amorphous Ge₅Se₅₈Te₃₇", "family": "infrared chalcogenide glasses", "design": {"base": "Se", "second": "Te", "second_percent": 37, "third": "Ge", "third_percent": 5, "fourth": null, "fourth_percent": 0}, "nominal_atomic_percent": {"Ge": 5.0, "Se": 58.0, "Te": 37.0}, "method": "One cell of this glass. A learned potential (a NEP) made a melt of about 100 atoms at 1400 K. The DFT code then cooled it on r²SCAN+rVV10's own forces, from 1200 to 300 K at 14 K/ps under 0.3 GPa, at Γ, with large-core PAW datasets, a cutoff of 300 eV, a smearing of 0.15 eV, steps of 10 fs and a loose convergence of the electrons. It then relaxed the atoms and the volume at 0 K, with its usual datasets. One cell's values scatter about the glass's. The load was chosen to bring six trial glasses near their measured densities when a learned potential cooled them. So fast a quench leaves more disorder than a real glass has, and the composition may really crystallise or unmix. The DFT code calculated the cells in r²SCAN+rVV10 at Γ, without spin. A cell counts as relaxed if no force is over 0.15 eV/Å. A learned potential proposes how the ions follow a strain or a field, and directions in which it slides are pinned. That can leave one cell's modulus a fifth too high. The moduli are Voigt's averages, an upper bound. Neighbours are counted within 0.4 Å of the sum of their covalent radii but not across four-membered rings, and their means are over the atoms. The mean bond length averages each kind of bond's median. The formation energy is from the elements' crystals, in the same build and at the same cutoff but on their own k-meshes, with no correction. The electrons' responses are plain r²SCAN's. ε∞ and the Born charges are by perturbation theory, on a shifted 2×2×2 mesh. The spectrum is the DFT code's, of independent electrons on a 2×2×2 mesh, with the empty bands raised by HSE06's shift. Tauc's line is fitted where α is 100,000 to 400,000 per cm. The index is at 1550 nm, from that spectrum alone. The index leaves out the defects' absorption, below the Tauc gap or under 0.25 eV in r²SCAN. From that cut up to the foot of the range of Tauc's fit, or to 0.2 eV above the cut if that is higher, ε₂ is capped by a curve of Tauc's form, (1 − cut/E)², which is scaled to meet the spectrum there, so that ε₂ falls to zero with no step. That shape is a choice. The cut, and the share of ε₂ that the cap keeps, are the whole glass's. A nearly gapless cell's index can be a fifth from the others'. In plain r²SCAN this cell's gap is 0.74 eV at Γ, but 0.58 eV on the spectrum's mesh, so a gap at Γ overstates its band gap.", "check_against_measurements": "None of these values has been checked against measurements.", "atoms_in_the_cell": {"Ge": 5, "Se": 58, "Te": 37}, "density_g_per_cm3": 4.841, "youngs_modulus_gpa": null, "mean_coordination": 2.16, "mean_bond_length_angstrom": 2.52, "formation_energy_ev_per_atom": 0.053, "static_dielectric_constant": 14.616, "refractive_index": 3.314, "tauc_gap_ev": 0.968, "bulk_modulus_gpa": null, "shear_modulus_gpa": null, "electronic_dielectric_constant": 11.014, "hse06_gap_between_levels_at_gamma_ev": 1.11, "failures": [], "structure_relaxed_by_dft": {"cubic_cell_side_angstrom": 14.91, "positions_angstrom": {"Ge": [[10.813, 12.858, 14.168], [5.303, 8.298, 2.8], [14.104, 4.592, 12.809], [3.193, 14.488, 4.026], [10.926, 10.98, 7.615]], "Se": [[12.495, 5.357, 3.661], [3.216, 3.448, 14.902], [13.33, 2.52, 9.32], [3.01, 8.734, 3.259], [6.994, 6.811, 13.751], [4.588, 9.893, 10.885], [11.742, 8.423, 13.661], [1.258, 5.017, 11.63], [0.574, 8.956, 10.521], [13.518, 7.622, 0.101], [14.53, 10.725, 0.561], [5.023, 1.892, 6.504], [10.148, 5.423, 14.382], [7.304, 4.319, 9.995], [4.745, 12.672, 8.701], [0.698, 6.568, 8.02], [7.246, 2.594, 14.116], [10.3, 2.342, 12.269], [14.133, 5.252, 6.807], [4.039, 1.798, 4.324], [7.342, 1.692, 6.259], [2.758, 14.427, 1.662], [5.448, 5.817, 10.219], [8.246, 11.671, 11.805], [6.577, 13.197, 5.339], [0.025, 9.61, 4.422], [14.397, 2.262, 13.097], [10.677, 13.056, 8.747], [1.725, 11.844, 8.538], [10.762, 14.811, 6.075], [5.315, 8.337, 14.256], [1.28, 13.844, 5.313], [6.296, 9.648, 1.069], [9.795, 6.781, 9.083], [10.371, 3.815, 7.038], [5.043, 10.321, 8.581], [9.077, 6.966, 4.945], [11.218, 2.948, 3.875], [4.375, 12.564, 4.803], [6.943, 13.586, 8.629], [7.444, 5.938, 1.06], [8.435, 10.106, 4.397], [7.905, 12.342, 3.621], [12.589, 9.56, 8.627], [11.476, 14.529, 2.23], [6.834, 14.777, 1.99], [12.707, 5.647, 11.194], [0.604, 3.314, 6.332], [1.493, 14.766, 11.128], [9.168, 3.687, 2.782], [10.166, 3.042, 9.314], [9.209, 14.601, 13.958], [5.409, 5.993, 2.196], [3.065, 11.613, 13.889], [13.035, 13.526, 8.765], [2.116, 7.437, 6.346], [9.051, 8.846, 10.002], [13.754, 5.265, 0.149]], "Te": [[6.898, 13.482, 14.746], [0.906, 11.388, 10.917], [10.281, 4.733, 11.464], [9.782, 2.994, 14.893], [9.733, 9.061, 0.209], [12.97, 1.293, 5.842], [12.45, 9.116, 4.418], [12.975, 1.501, 0.277], [4.609, 2.294, 11.93], [5.838, 7.075, 8.047], [6.142, 9.224, 5.064], [8.169, 4.257, 5.929], [8.506, 10.024, 7.824], [10.328, 6.277, 2.904], [1.754, 4.863, 3.611], [0.998, 2.692, 8.813], [4.197, 12.301, 1.169], [4.115, 5.845, 6.321], [6.293, 1.989, 9.691], [6.026, 2.252, 1.36], [0.451, 11.548, 2.811], [13.271, 13.835, 14.294], [3.006, 7.973, 11.037], [13.091, 0.345, 10.607], [1.575, 9.565, 14.312], [9.783, 0.634, 3.783], [11.638, 11.661, 5.204], [14.073, 14.573, 3.905], [10.775, 11.478, 11.967], [1.327, 2.978, 1.657], [1.75, 7.066, 1.824], [11.584, 7.639, 7.332], [10.59, 11.369, 1.412], [2.681, 5.63, 13.66], [7.804, 14.105, 10.988], [1.484, 14.494, 8.55], [3.91, 14.584, 12.004]]}}, "notes_on_the_results": {"why_null": "Values of youngs_modulus_gpa, bulk_modulus_gpa and shear_modulus_gpa that aren't known to be sound are left out."}, "run_times": ["melt and quench on a learned NEP in LAMMPS, and an anneal on PET-MAD-S 1.6, of which only 4 hot melts are used here, 6 runs (100 atoms): 928 to 1,605 s each on 4 vCPUs (AMD EPYC).", "r²SCAN+rVV10 dynamics in the DFT code, for one of a quench's four stages, 16 runs (100 atoms): 182 to 308 s each on one H100.", "r²SCAN+rVV10 relaxation, 4 runs (100 atoms): 319 to 500 s each on 8 vCPUs (Intel Xeon).", "r²SCAN optical spectrum and HSE06 levels in the DFT code, 4 runs (100 atoms): 138 to 375 s each on 16 vCPUs (AMD EPYC, Intel Xeon).", "r²SCAN+rVV10 elastic constants in the DFT code, with the ions' moves proposed by the learned potential PET-MAD-S 1.6, 4 runs (100 atoms): 266 to 748 s each on 16 vCPUs (AMD EPYC, Intel Xeon).", "r²SCAN response to a field in the DFT code, 3 runs (100 atoms): 23 to 26 s each on one H100.", "r²SCAN+rVV10 force constants in the DFT code, along moves proposed by the learned potential PET-MAD-S 1.6, 3 runs (100 atoms): 201 to 493 s each on 16 vCPUs (AMD EPYC, Intel Xeon)."]}